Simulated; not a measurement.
{"formula": "Ag3PbBr2F6", "space_group": "C2/m", "property": "band gap", "method": {"name": "HSE06, without phonons or spin–orbit coupling", "program": "dft", "known_error": "In our tests HSE06 and r²SCAN disagreed on which magnets are half-metals, as on Co₂MnSi and Co₂FeSi, and we have no test of one spin's gap against measurement."}, "notes": ["HSE06 exaggerates a metal's splitting of the spins, and can make a half-metal of one that really has no such gap, or no moments.", "The calculation keeps the crystal's symmetry, so it could miss a gap that needs orbitals or charges to order, or atoms to pair.", "The remaining notes are on the crystal's structure and ground state.", "Without a U, r²SCAN can turn an insulating oxide or halide with moments into a metal.", "r²SCAN can give a metal moments that are too large, or that the real one lacks, and can choose the wrong order."], "structure": {"cell": {"a": 13.27, "b": 6.758, "c": 4.954, "beta": 92.18}, "sites": [["Ag", "2a", 0, 0, 0], ["Ag", "4f", 0.25, 0.25, 0.5], ["Pb", "2d", 0, 0.5, 0.5], ["Br", "4i", 0.1856, 0, 0.8487], ["F", "4i", 0.3612, 0, 0.2893], ["F", "8j", 0.063, 0.2745, 0.2691]], "relaxed_in": "r²SCAN", "starting_structure": "a calculated one from the Alexandria database"}, "values": {"band_gap_eV": 0.0, "gap_of_one_spin_eV": 1.92, "sizes_of_the_largest_moments_within_atomic_spheres_μB": {"Ag": 0.33, "Br": 0.14}}, "ground_state": {"method": "r²SCAN", "program": "dft", "energy_above_hull_meV_per_atom": 24, "band_gap_eV": 0.0, "band_gap_with_spin_orbit_eV": 0.0, "magnetic_order": "ferromagnetic"}, "notes_on_the_results": {"notes": ["It is a half-metal in HSE06: the majority spin has a gap of 1.92 eV, with the Fermi level about 0.1 eV above the gap's lower edge.", "In r²SCAN it isn't a half-metal.", "The remaining notes are on the crystal's structure and ground state.", "The ground state's Fermi level lies about 0.5 eV below a gap of about 0.7 eV, with 1 hole between them for every 12 atoms."]}, "run_times": {"this_property": ["HSE06 single point with band energies (12 atoms, 64 k-points, bands at 9 k-points, spin-polarised): 57 s on 16 vCPUs (Intel Xeon).", "PBEsol+U single point (12 atoms, 15 k-points, spin-polarised): 4 s on 4 vCPUs (AMD EPYC).", "HSE06 single point (12 atoms, 64 k-points, spin-polarised): 21 s on 16 vCPUs (AMD EPYC).", "Together these used 21 vCPU-minutes."]}}